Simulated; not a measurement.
{"formula": "Ca5Mo2N7", "space_group": "P-1", "property": "Seebeck coefficient against doping and temperature", "of": {"carriers": "holes"}, "method": {"name": "Boltzmann equation at a constant relaxation time, on HSE06's bands with spin–orbit coupling, as our own script fitted them to its levels and r²SCAN's", "program": "The DFT code and BoltzTraP2 26.3.1", "known_error": "In our only tests with gaps over 1 eV in r²SCAN, on three oxides and TiCoSb, whose gaps reach 2.2 eV, it fell short of all 14 measured coefficients, typically by a third. Our checks add no k-points between the lines that a note describes, so a value can occasionally be off by several times what they show, above all where many bands cross near an edge, as in a supercell."}, "notes": ["Each mass is that of one parabolic band with as many holes and the same conductivity or Seebeck coefficient.", "The values without an axis are for grains of all orientations side by side. In so low a symmetry the axes are the conductivity's principal ones, which are found anew at each doping and temperature.", "While one sign of carrier conducts, the coefficient depends on how the relaxation time changes with energy, and not on its length. The second set of values has scattering in proportion to the density of states, which in doped crystals missed measurements by more, nearly always falling short, and sometimes had the wrong sign.", "The highest power factor is sought among the dopings of 10¹⁷ to 10²¹ per cm³ that give the coefficient the carriers' own sign, and leave the Fermi level within 0.5 eV of the gap.", "Doping only moves the Fermi level in the static crystal's bands, which is crude at 10²¹ per cm³. Phonon drag and polarons are left out, and whether the crystal can be so doped or so heated isn't calculated.", "The remaining notes are on the crystal's structure and ground state.", "The gap in r²SCAN is typically 20 to 30% too narrow, by our tests."], "values": {"net_doping_per_cm3": [1e+18, 1e+19, 1e+20, 1e+21], "seebeck_coefficient_microvolt_per_K": {"300 K": [675, 476, 277, 75], "600 K": [706, 507, 307, 94], "900 K": [714, 516, 316, 100]}, "seebeck_coefficient_with_scattering_by_density_of_states_microvolt_per_K": {"300 K": [667, 468, 271, 76], "600 K": [703, 505, 305, 93], "900 K": [713, 514, 314, 99]}, "seebeck_coefficient_by_axis_microvolt_per_K": {"best conducting": {"300 K": [684, 485, 286, 83], "600 K": [712, 513, 313, 99], "900 K": [718, 520, 320, 103]}, "second": {"300 K": [648, 450, 250, 47], "600 K": [686, 488, 288, 79], "900 K": [702, 503, 304, 91]}, "third": {"300 K": [685, 487, 287, 72], "600 K": [707, 508, 308, 91], "900 K": [713, 515, 315, 97]}}, "conductivity_over_relaxation_time_1e18_per_ohm_m_s": {"300 K": [0.0059, 0.059, 0.58, 4.7], "600 K": [0.0042, 0.042, 0.42, 3.3], "900 K": [0.0032, 0.032, 0.31, 2.5]}, "conductivity_over_relaxation_time_by_axis_1e18_per_ohm_m_s": {"best conducting": {"300 K": [0.011, 0.11, 1.1, 9.8], "600 K": [0.0087, 0.087, 0.86, 7.1], "900 K": [0.0067, 0.067, 0.65, 5.3]}, "second": {"300 K": [0.0046, 0.046, 0.44, 2.8], "600 K": [0.0028, 0.027, 0.27, 1.9], "900 K": [0.0019, 0.019, 0.18, 1.4]}, "third": {"300 K": [0.0016, 0.016, 0.16, 1.4], "600 K": [0.0012, 0.012, 0.12, 0.97], "900 K": [0.00091, 0.0091, 0.089, 0.7]}}, "fermi_level_below_the_valence_band_top_eV": {"300 K": [-0.15, -0.09, -0.03, 0.06], "600 K": [-0.35, -0.23, -0.11, 0.04], "900 K": [-0.55, -0.38, -0.19, 0.01]}, "conductivity_mass_in_electron_masses": {"300 K": [4.8, 4.8, 4.9, 6.0], "600 K": [6.6, 6.7, 6.8, 8.5], "900 K": [8.9, 8.9, 9.1, 11]}, "seebeck_mass_in_electron_masses": {"300 K": [4.1, 4.1, 3.9, 2.6], "600 K": [2.6, 2.6, 2.5, 1.7], "900 K": [1.8, 1.8, 1.8, 1.2]}, "highest_power_factor_over_relaxation_time_1e10_W_per_m_K2_s": {"300 K": 5.5, "600 K": 5.3, "900 K": 4.2}, "doping_at_that_power_factor_per_cm3": {"300 K": 3e+20, "600 K": 3e+20, "900 K": 4e+20}, "seebeck_coefficient_at_that_power_factor_microvolt_per_K": {"300 K": 187, "600 K": 198, "900 K": 202}, "gap_of_these_bands_eV": 2.2}, "structure": {"cell": {"a": 6.145, "b": 8.923, "c": 8.942, "alpha": 63.99, "beta": 84.44, "gamma": 88.69}, "sites": [["Ca", "2i", 0.0974, 0.2081, 0.4298], ["Ca", "2i", 0.2065, 0.4211, 0.6431], ["Ca", "2i", 0.2446, 0.0168, 0.043], ["Ca", "2i", 0.3291, 0.6003, 0.1837], ["Ca", "2i", 0.4027, 0.8483, 0.7467], ["Mo", "2i", 0.0846, 0.3509, 0.0253], ["Mo", "2i", 0.3756, 0.7874, 0.4211], ["N", "2i", 0.0129, 0.5497, 0.8165], ["N", "2i", 0.0916, 0.8197, 0.9591], ["N", "2i", 0.134, 0.6756, 0.4015], ["N", "2i", 0.2619, 0.9516, 0.4759], ["N", "2i", 0.3685, 0.291, 0.0296], ["N", "2i", 0.4569, 0.1226, 0.7834], ["N", "2i", 0.457, 0.3579, 0.4117]], "relaxed_in": "r²SCAN", "starting_structure": "a guess, made by putting other elements into another crystal's structure, and relaxing or resizing it with learned potentials"}, "ground_state": {"method": "r²SCAN", "program": "dft", "energy_above_hull_meV_per_atom": 11, "magnetic_order": "none"}, "notes_on_the_results": {"notes": ["The bands are r²SCAN's, corrected by a fit to HSE06's own levels at 37 k-points. Near the edges the fit misses a point that is left out of it by about 4 meV, on average.", "The bands have a gap of 2.20 eV, against a gap of 1.49 eV in r²SCAN with spin–orbit coupling.", "Within 0.3 eV of their top, the valence bands have maxima at the zone-boundary point k = (0.5, 0, 0) (one valley). Here k is in the reciprocal axes of the conventional cell. Valleys with a barrier of under 15 meV between them count as one. Where two bands cross, the interpolation can make the crossing look like a valley.", "The sums count the calculated bands' states within 1.2 eV of the band edges, with BoltzTraP2's limit on the Fermi function's argument (fd._FD_XMAX) set to 60. For the second set, our script finds the mean squared velocity at each energy in bins of 0.005 meV, on up to eight randomly shifted k-meshes.", "BoltzTraP2 interpolated the bands from 740 k-points that symmetry leaves distinct, and misses further points near the edges by about 1 meV. The crystal's lattice planes lie up to 8.0 Å apart, so each k-point near a band edge was put on a line of 16 across the zone, at right angles to those planes. As a check, the sums were repeated with lines of half as many, and with a Fourier series that is smoother from one line to the next, each time with other random shifts. That changes the given tables of Seebeck coefficients and conductivities by 1% or less, with a coefficient's size taken as at least 86 μV/K and at most 500."]}, "run_times": {"this_property": ["r²SCAN+SOC single point with band energies, 7 runs (28 atoms, 36 k-points): from 32 s (bands at 14 k-points) to 2.1 min (bands at 50 k-points) on 16 vCPUs (Intel Xeon), summing to 8.7 min.", "Gaussian-process model of a hybrid's correction to the bands, 3 runs: 1 to 2 s each on 4 vCPUs (AMD EPYC), summing to 4 s.", "HSE06+SOC single point with band energies, 5 runs (28 atoms, 12 k-points, bands at 6 k-points, light settings): 67 s to 3.6 min each on 32 vCPUs, summing to 13 min.", "r²SCAN+SOC single point with band energies, 8 runs (28 atoms, 36 k-points): from 89 s (bands at 65 k-points) to 5.7 min (bands at 64 k-points) on 16 vCPUs (Intel Xeon), summing to 24 min.", "BoltzTraP2, band interpolation and Boltzmann transport, 3 runs (28 atoms, 9 bands): from 8 s (428 irreducible k-points) to 14 s (740 irreducible k-points) on 4 vCPUs (AMD EPYC), summing to 34 s.", "BoltzTraP2, band interpolation and search for valleys (28 atoms, 9 bands, 229 irreducible k-points): 3 s on 4 vCPUs (AMD EPYC).", "Together these used 16 vCPU-hours."]}}